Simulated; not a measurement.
{"formula": "CaZr(BO3)2", "space_group": "R-3", "property": "infrared spectrum", "method": {"name": "r²SCAN, from the harmonic vibrations at Γ and the Born charges", "program": "dft", "known_error": "In our tests of r²SCAN on 200 measured infrared and Raman lines of 41 crystals, half of the frequencies were within 1.6% and nine in ten within 7%, soft ones worst, but no intensity was compared with a measurement."}, "notes": ["By symmetry, the optical modes are 4Ag + 4Eg, seen in Raman spectra alone; and 5Au + 5Eu, seen in infrared spectra alone.", "Only a few kinds of bond are examined in naming a mode's motion, so it may also stretch others.", "The lines are at their harmonic, transverse frequencies. Stability away from Γ wasn't calculated. Intensities are areas, averaged over directions and for a mole of the formula as it's written. A relative one has the largest as 100, and is null where symmetry forbids the line. Brackets give the direction of the field that is absorbed. Only the main shares of the kinetic energy are given.", "The remaining notes are on the crystal's structure and ground state.", "The gap in r²SCAN is typically 20 to 30% too narrow, by our tests."], "structure": {"cell": {"a": 4.938, "c": 16.123}, "sites": [["Ca", "3a", 0, 0, 0], ["Zr", "3b", 0, 0, 0.5], ["B", "6c", 0, 0, 0.2436], ["O", "18f", 0.0331, 0.2937, 0.2441]], "relaxed_in": "r²SCAN", "starting_structure": "a calculated one, made by putting other elements into a structure from the Materials Project or the Crystallography Open Database and relaxing it with the learned potential PET-OMat"}, "values": {"infrared_active_lines": 10, "strongest_line_cm-1": 1215, "its_intensity_km_per_mol": 6409, "total_intensity_km_per_mol": 10778, "highest_polar_longitudinal_frequency_cm-1": 1392, "lines": [{"frequency_cm-1": 157, "symmetry": "Eu (⊥ c)", "relative_intensity": 3, "raman_active": false, "kinetic_energy": "O 48%, Ca 35%, Zr 15%"}, {"frequency_cm-1": 176, "symmetry": "Au (∥ c)", "relative_intensity": 4, "raman_active": false, "kinetic_energy": "O 67%, Ca 26%"}, {"frequency_cm-1": 205, "symmetry": "Eg", "relative_intensity": null, "raman_active": true, "kinetic_energy": "O 89%", "motion": "shifts BO₃ groups"}, {"frequency_cm-1": 227, "symmetry": "Eu (⊥ c)", "relative_intensity": 5, "raman_active": false, "kinetic_energy": "Ca 44%, O 31%, Zr 25%"}, {"frequency_cm-1": 260, "symmetry": "Ag", "relative_intensity": null, "raman_active": true, "kinetic_energy": "O 89%"}, {"frequency_cm-1": 275, "symmetry": "Au (∥ c)", "relative_intensity": 2, "raman_active": false, "kinetic_energy": "Ca 57%, O 28%"}, {"frequency_cm-1": 315, "symmetry": "Eu (⊥ c)", "relative_intensity": 31, "raman_active": false, "kinetic_energy": "O 68%, Zr 21%", "motion": "stretches Zr–O"}, {"frequency_cm-1": 362, "symmetry": "Au (∥ c)", "relative_intensity": 8, "raman_active": false, "kinetic_energy": "O 47%, Zr 43%", "motion": "stretches Zr–O"}, {"frequency_cm-1": 384, "symmetry": "Eg", "relative_intensity": null, "raman_active": true, "kinetic_energy": "O 95%", "motion": "turns BO₃ groups"}, {"frequency_cm-1": 441, "symmetry": "Ag", "relative_intensity": null, "raman_active": true, "kinetic_energy": "O 77%, B 23%"}, {"frequency_cm-1": 617, "symmetry": "Eu (⊥ c)", "relative_intensity": 6, "raman_active": false, "kinetic_energy": "O 89%", "motion": "bends BO₃ groups"}, {"frequency_cm-1": 632, "symmetry": "Eg", "relative_intensity": null, "raman_active": true, "kinetic_energy": "O 91%", "motion": "bends BO₃ groups"}, {"frequency_cm-1": 712, "symmetry": "Au (∥ c)", "relative_intensity": 8, "raman_active": false, "kinetic_energy": "B 79%, O 21%", "motion": "bends BO₃ groups"}, {"frequency_cm-1": 740, "symmetry": "Ag", "relative_intensity": null, "raman_active": true, "kinetic_energy": "B 66%, O 34%", "motion": "bends BO₃ groups"}, {"frequency_cm-1": 953, "symmetry": "Au (∥ c)", "relative_intensity": 1, "raman_active": false, "kinetic_energy": "O 99%", "motion": "stretches B–O symmetrically"}, {"frequency_cm-1": 971, "symmetry": "Ag", "relative_intensity": null, "raman_active": true, "kinetic_energy": "O 100%", "motion": "stretches B–O symmetrically"}, {"frequency_cm-1": 1215, "symmetry": "Eu (⊥ c)", "relative_intensity": 100, "raman_active": false, "kinetic_energy": "B 76%, O 24%", "motion": "stretches B–O antisymmetrically"}, {"frequency_cm-1": 1238, "symmetry": "Eg", "relative_intensity": null, "raman_active": true, "kinetic_energy": "B 75%, O 25%", "motion": "stretches B–O antisymmetrically"}]}, "ground_state": {"method": "r²SCAN", "program": "dft", "energy_above_hull_meV_per_atom": 9, "magnetic_order": "none"}, "notes_on_the_results": {"notes": ["The Born charges, as means over directions and each element's atoms, are 2.57 for Ca, 5.13 for Zr, 2.38 for B and −2.08 for O. A line's dipole needn't follow from the mean Born charges, since their principal values run from 0.75 to 3.19 for B and from −3.25 to −1.09 for O."]}, "run_times": {"this_property": ["r²SCAN DFPT Γ-point phonons, permittivity and Born charges with their ground state (10 atoms, 98 k-points, further k-points of its own for the field's response): 14 s on 16 vCPUs (AMD EPYC)."]}}